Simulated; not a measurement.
{"formula": "LuFeTeO6", "space_group": "P-31c", "property": "effective masses", "method": {"name": "r²SCAN+U without spin–orbit coupling or phonons, as the bare bands' conductivity masses, averaged over each edge's carriers at 300 K", "program": "The DFT code and BoltzTraP2 26.3.1"}, "notes": ["A carrier's mass is the harmonic mean over directions.", "The distance to the next band is the least at one k-point, among the states within 0.1 eV of the edge.", "The masses are averaged over magnetic domains.", "r²SCAN puts lutetium's filled 4f level too high, so it may form the valence top here or mix into it, where a real crystal's doesn't.", "The moments are held in their order, which a real crystal may have lost at 300 K. Another order, even of nearly the same energy, can halve or double a heavy mass.", "Values are capped at 50 mₑ. A heavier mass is only rough, and the interpolation's noise can make it far too light.", "These masses can depend strongly on the U, and with the same U two codes differed by a quarter in one of our tests. Real carriers in such a crystal may hop as small polarons, which are left out.", "The remaining notes are on the crystal's structure and ground state.", "In our tests on oxides, the gap in r²SCAN with a U missed measured ones by 0.5 eV on average, and was about as often too wide as too narrow.", "r²SCAN+U can choose the wrong magnetic order, or give one to a crystal that really has none."], "caution": "Some of these results are doubtful; see the notes after them.", "structure": {"cell": {"a": 5.145, "c": 9.493}, "sites": [["Lu", "2b", 0, 0, 0], ["Fe", "2c", "1/3", "2/3", 0.25], ["Te", "2d", "2/3", "1/3", 0.25], ["O", "12i", 0.0146, 0.364, 0.6373]], "relaxed_in": "r²SCAN+U (U = 2.5 eV on Fe)", "starting_structure": "a guess, made by putting other elements into another crystal's structure, and relaxing or resizing it with learned potentials"}, "values": {"electron_mass_mₑ": 22, "electron_masses_by_direction_mₑ": {"in the ab plane": 15, "along c": "over 50"}, "electron_density_of_states_mass_mₑ": 18, "effective_density_of_conduction_states_at_300_K_per_cm3": 1.9e+21, "distance_to_the_next_conduction_band_of_its_spin_eV": 0.0, "hole_mass_mₑ": 9.9, "hole_masses_by_direction_mₑ": {"in the ab plane": 7.5, "along c": 28}, "hole_density_of_states_mass_mₑ": 16, "effective_density_of_valence_states_at_300_K_per_cm3": 1.5e+21, "distance_to_the_next_valence_band_of_its_spin_eV": 0.0}, "ground_state": {"method": "r²SCAN+U", "program": "dft", "energy_above_hull_meV_per_atom": 4, "magnetic_order": "antiferromagnetic"}, "notes_on_the_results": {"notes": ["Electrons: 15.3 mₑ in the ab plane and 110 along c, with a harmonic mean of 21.5. Their density-of-states mass, with all bands and valleys, is 17.7 mₑ. At the edge's own wavevector, the next band of its spin lies 0.02 eV higher. Among the states within 0.1 eV of the edge, that vertical distance falls to zero.", "The magnetic cell is twice as large as the crystal's primitive cell. That folds the bands, so the next band can be the same one, brought from another wavevector."], "on_the_method": {"known_error": "We have no test on magnets or on bands as narrow as its electrons' and holes', whose masses depend strongly on the functional and the U, and whose real carriers often hop as small polarons."}}, "run_times": {"this_property": ["r²SCAN+U single point with band energies, 9 runs (36 atoms, 128 k-points, spin-polarised): from 32 s (bands at 1 k-point) to 2.6 min (bands at 138 k-points) on 16 vCPUs (Intel Xeon), summing to 17 min.", "BoltzTraP2, band interpolation and Boltzmann transport (36 atoms, 22 bands, 350 irreducible k-points): 8 s on 4 vCPUs (Intel Xeon).", "Together these used 4.5 vCPU-hours."]}}